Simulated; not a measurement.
{"formula": "PtSe", "space_group": "P4_2/m", "property": "orbital make-up of the electronic states", "method": {"name": "r²SCAN, with Löwdin's projections of the states", "program": "our DFT code", "known_error": "In our tests on 61 crystals, our DFT code and VASP agreed within 0.05 eV on a centre and 1 point on a share nine times in ten, but another choice of orbitals often changes a share by 10 to 60% of itself, and typically moves a centre by 0.1 eV, or by 0.3 for an early metal's d and 0.7 for a metal's p."}, "notes": ["Our DFT code projects the states on free atoms' orbitals, made orthogonal by Löwdin's method, and our own script averages over energy, so counts and shares are approximate.", "A shell's centre is the mean energy of the middle 80% of its filled states, over all its element's atoms, and its marks are the means around their 10% and 90% points. Its count includes its share of the bonds, so a formally empty shell has one too.", "Energies are from the valence-band top, and states are counted down to −12 eV, or −17 for Se 4p. A shell may have gaps between its marks, so its centre is a mean and needn't be a level. Weight in a distant band can pull a mark far out, and the centre too.", "The shares of the highest filled and the lowest empty state are means over any states that are degenerate with them. Those within 0.3 eV can differ, since a flatter band nearby can outweigh that state.", "The rest of the states lies in shells that aren't named, such as most elements' outer s, or in no orbital, as between the atoms. Most metals' empty p shells aren't projected on, so their neighbours' counts and shares take in part of that weight.", "These states are calculated without spin–orbit coupling, which would split Pt 5d and Se 4p."], "caution": "The crystal's structure or ground state is in some doubt; see the notes after the results.", "structure": {"cell": {"a": 6.761, "c": 6.948}, "sites": [["Pt", "2c", 0, 0.5, 0], ["Pt", "2e", 0, 0, 0.25], ["Pt", "4j", 0.4707, 0.2573, 0], ["Se", "8k", 0.194, 0.3072, 0.2274]], "relaxed_in": "r²SCAN", "starting_structure": "a calculated one from the Open Quantum Materials Database"}, "values": {"filled_shells": {"Pt 5d": {"electrons_per_atom": 8.8, "centre_eV": -2.5, "lower_mark_eV": -5.4, "upper_mark_eV": -0.8}, "Se 4p": {"electrons_per_atom": 4.3, "centre_eV": -4.17, "lower_mark_eV": -6.6, "upper_mark_eV": -0.8}}, "shares_within_0.3_eV_of_the_valence_band_top_percent": {"Pt 5d": 73, "Se 4p": 17, "the rest": 10}, "shares_within_0.3_eV_of_the_conduction_band_bottom_percent": {"Pt 5d": 56, "Se 4p": 31, "the rest": 13}, "shares_of_the_highest_filled_state_percent": {"Pt 5d": 69, "Se 4p": 22, "the rest": 9}, "shares_of_the_lowest_empty_state_percent": {"Pt 5d": 61, "Se 4p": 27, "the rest": 12}}, "ground_state": {"method": "r²SCAN", "program": "our DFT code", "energy_above_hull_meV_per_atom": 17, "magnetic_order": "none"}, "notes_on_the_results": {"notes": ["The remaining notes are on the crystal's structure and ground state.", "The ground state's band edges weren't searched for again with spin–orbit coupling, so its gap with that may be too wide.", "In r²SCAN, a gap as narrow as this crystal's is often half the real one, or less."]}, "run_times": {"this_property": ["Our DFT code, r²SCAN single point with density of states (16 atoms, 5×5×5 k-mesh, 8×8×8 k-mesh for the density of states): 30 s on 16 vCPUs (AMD EPYC)."]}}